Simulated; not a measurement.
{"step": "SiO* → O* + Si*", "face": "Rh(211)", "about": "Part of a survey of atoms and small clusters of C, B, Si and P, some with N or O, which a precursor or co-reactant might leave in the thermal atomic layer deposition of Rh on itself. The slab was cut from the crystal at rev-vdW-DF2's lattice (a = 3.811 Å), and is 8.4 Å thick, with its lowest 50% of atoms held. It has (111) terraces three atoms wide, between (100) steps. In rev-vdW-DF2's tests of this slab with Cl, CO and an adatom, a finer k-mesh than the energies' moved an energy of adsorption by up to 0.02 eV (1.3%), a wider cell (where the site was the same) by 0.006 eV (0.4%), and more held layers by 0.03 eV (1.7%), where the percentages are of those energies' mean size. The clean slab has no moment in rev-vdW-DF2, but r²SCAN+rVV10 has a magnetic state that is 2 meV an atom lower, which isn't used.", "method": "Plane-wave PAW DFT in our DFT code. rev-vdW-DF2 made the structures and vibrations, from starts that learned potentials proposed, and r²SCAN+rVV10, optB88-vdW and RPBE are single points on those structures. optB88-vdW is close kin to rev-vdW-DF2, so their agreement shows little, and RPBE has no dispersion, so it binds large fragments too weakly. A star marks what is adsorbed. Each fragment is alone in its cell on a clean face, where a film that grows is crowded and rough. Energies are electronic, with no zero-point energy unless they say so. The slab is Rh72, with its lowest 36 atoms held, in a cell of 1.07 nm² by 22.5 Å, with a dipole correction. Its k-mesh is 2×2 shifted for structures and 3×3 for energies, which are extrapolated from a Gaussian smearing of 0.2 eV. Each energy had a search for lower electronic states. rev-vdW-DF2's also tested for a magnet, and the other methods have spin only where it found one. Wavenumbers are with the slab held still, so by the reduced mass the stretch of a bond to one of its atoms is too low, by up to about half where that atom is much the lighter. Reactants and products are each at their lowest found, and apart, from runs that aren't among those timed here. Free molecules and solids were relaxed in rev-vdW-DF2 too, in cells and meshes of their own, and each method has one cutoff for them and the slab. Atoms count as bonded within 1.22 times the sum of their covalent radii plus 0.1 Å, and hollows of different stacking aren't told apart.", "search": "The learned potential PET-MAD began 18 scans and 40 guesses with the bonds half made, and refined the lowest, which it also tried at 24 other places. Another learned potential climbed from 32 copies of the lowest tops. DFT tried 3 of the lowest paths, and a lower one may exist. Moves between sites and conformers are taken to be faster than the step. One calculator jumped between all these structures, which is the likely cause of any warning on its trajectory's energy.", "known_errors": ["Against 15 barriers of small molecules on Ru, Rh, Ir and NiAl, derived from measurements (three are those of functionals that match molecular beams, one of them RPBE), the mean absolute error was 0.41 eV (46% of the mean size) in rev-vdW-DF2, 0.50 (55%) in r²SCAN+rVV10, 0.35 (39%) in optB88-vdW and 0.16 (18%) in RPBE. On average rev-vdW-DF2 put the 7 from the gas 0.56 eV (77%) too low, the 5 splittings on the surface 0.29 eV (31%) too low and the 3 recombinations 0.28 eV (22%) too high. In rev-vdW-DF2, 29 differences between them of over 0.2 eV (0.87 on average) were 58% off, and 86% had the right sign. So rev-vdW-DF2 missed our pass mark (0.2 eV and 25%, with differences under 50% off and 85% right in sign). RPBE met it. Trends between faces are barely tested. No measured case had a halogen, a precursor or a large ligand, or was on Mo or a silicide.", "No measured case had B, Si, P, a bare cluster or a C–C scission, and the error in an energy of formation grows with each atom.", "A random 162 steps were searched again on PET-MAD alone, about three times as hard and from another seed. In rev-vdW-DF2 its top was over 0.1 eV lower (about 14% of a typical barrier) in 24, and that much higher in 11. Only 10 of the lower ones were converged saddles that lead to the products, and those were at most 0.5 eV lower.", "As a test of the program alone, VASP made r²SCAN+rVV10 single points on the same structures for 1099 steps of smaller fragments without spin. Its barriers differed from our DFT code's by a mean 0.004 eV (0.6% of their mean size), and by at most 0.03."], "outcome": "The top is a saddle that was converged on DFT's forces, with a negative curvature along its mode. DFT relaxations from its two sides gave the structures before and after it. Those could stop at 0.05 eV/Å, so either may be a shelf and no true minimum.", "top_above_the_reactants_eV": {"rev-vdW-DF2": 1.31, "r²SCAN+rVV10": 1.58, "optB88-vdW": 1.29, "RPBE": 1.39, "range": "0.29 eV, 21% of their mean size (0.29 eV without RPBE)"}, "top_above_the_free_molecule_eV": {"rev-vdW-DF2": -2.62, "r²SCAN+rVV10": -3.03, "optB88-vdW": -2.48, "RPBE": -1.89, "range": "1.14 eV, 46% of their mean size (0.55 eV without RPBE)", "signs": "agree"}, "reaction_energy_eV": {"rev-vdW-DF2": 0.25, "r²SCAN+rVV10": 0.35, "optB88-vdW": 0.29, "RPBE": 0.24, "range": "0.11 eV, 39% of their mean size (0.10 eV without RPBE)", "signs": "agree"}, "rates": {"about": "By transition-state theory, at kT/h over the highest in free energy of the top and the two sides, with no tunnelling, diffusion or count of equivalent paths. Where two fragments meet, a constant is per site, and is to be multiplied by both coverages. The adsorbate's atoms vibrate harmonically on a rigid slab, with imaginary modes and those under 50 cm⁻¹ raised to that, which understates the entropy of what is loosely bound.", "°C": [200, 300, 400], "forward": {"rev-vdW-DF2_zero_point_change_to_the_top_eV": -0.03, "rev-vdW-DF2_prefactor_over_the_top_at_300_°C_per_s": "5.9e+12", "log10_rate_constant_per_s": {"rev-vdW-DF2": [-0.9, 1.5, 3.2], "r²SCAN+rVV10": [-3.7, -0.8, 1.2], "optB88-vdW": [-0.7, 1.7, 3.4], "RPBE": [-1.7, 0.9, 2.7], "range": [3.0, 2.5, 2.2], "range_without_RPBE": [3.0, 2.5, 2.2]}}, "backward": {"rev-vdW-DF2_zero_point_change_to_the_top_eV": -0.02, "rev-vdW-DF2_prefactor_over_the_top_at_300_°C_per_s": "5.9e+12", "log10_rate_constant_per_s": {"rev-vdW-DF2": [1.7, 3.6, 5.0], "r²SCAN+rVV10": [-0.1, 2.2, 3.8], "optB88-vdW": [2.4, 4.2, 5.5], "RPBE": [0.7, 2.9, 4.3], "range": [2.5, 2.0, 1.7], "range_without_RPBE": [2.5, 2.0, 1.7]}}, "from_the_gas": {"about": "Of an ideal gas that is trapped at every collision, and then either leaves or takes this step, on 15 sites a nm².", "collisions_per_site_and_s_at_10_Pa": [12000.0, 11000.0, 10000.0], "log10_chance_per_collision": {"rev-vdW-DF2": [0.0, 0.0, 0.0], "r²SCAN+rVV10": [0.0, 0.0, 0.0], "optB88-vdW": [0.0, 0.0, 0.0], "RPBE": [0.0, 0.0, 0.0], "range": [0.0, 0.0, 0.0], "range_without_RPBE": [0.0, 0.0, 0.0]}}}, "in_rev-vdW-DF2": {"apart": {"SiO*": "O to 1 Rh; Si to 5 Rh", "O*": "O to 2 Rh", "Si*": "Si to 5 Rh"}, "along_the_path": {"before": {"eV_against_the_top_on_the_structures_mesh": -1.27, "parting_O1–Si2_Å": 1.65, "bonded": "O to 2 Rh; Si to 5 Rh"}, "top": {"eV_against_the_top_on_the_structures_mesh": 0.0, "parting_O1–Si2_Å": 2.46, "bonded": "O to 2 Rh; Si to 4 Rh"}, "after": {"eV_against_the_top_on_the_structures_mesh": -0.13, "parting_O1–Si2_Å": 3.28, "bonded": "O to 2 Rh; Si to 3 Rh"}}, "at_the_top": {"bonds_to_the_slab_Å": {"O1–Rh(s)": [1.92, 1.94], "Si2–Rh(s)": [2.3, 2.33, 2.5, 2.94]}, "bader_charge_e": 0.05, "bader_charges_e": {"O1": -0.8, "Si2": 0.85}, "work_function_eV": {"clean": 5.15, "with_it": 5.3}, "d_band_centre_of_the_bonded_atoms_when_clean_eV": -1.76, "largest_move_of_a_slab_atom_Å": 0.16, "wavenumbers_cm-1": "185i 140 201 316 376 468", "structure_Å": "O1 0.00 0.00 1.21; Si2 2.22 0.92 0.68; Rh(s) -1.54 0.30 0.10; Rh(s) 0.62 -1.47 0.11; Rh(s) 1.91 0.21 -1.48; Rh(s) 2.24 2.85 -0.63; Rh(s) 4.36 1.08 -0.61"}}, "notes": ["No barrier was sought between the gas and its adsorbed state."], "run_times": ["a search for a fragment's poses with the learned potential PET-MAD (74 atoms): 169 s on 16 vCPUs (AMD EPYC).", "a search for a step's saddles with the learned potential PET-MAD (74 atoms): 330 s on 16 vCPUs (Intel Xeon).", "rev-vdW-DF2 search for a saddle and its ends in our DFT code, with the learned potential PET-MAD choosing the steps (74 atoms): 2,456 s on 16 vCPUs (Intel Xeon).", "rev-vdW-DF2 relaxation of a slab in our DFT code (72 atoms): 34 s on 16 vCPUs (AMD EPYC).", "rev-vdW-DF2 single point on a slab in our DFT code, with a search for lower electronic states, 3 runs (72 to 74 atoms): 15 to 432 s each on 16 vCPUs (AMD EPYC, Intel Xeon).", "r²SCAN+rVV10 single point on a slab in our DFT code, with a search for lower electronic states, 2 runs (72 to 74 atoms): 135 to 139 s each on 16 vCPUs (AMD EPYC).", "optB88-vdW single point on a slab in our DFT code, with a search for lower electronic states, 2 runs (72 to 74 atoms): 33 to 67 s each on 16 vCPUs (AMD EPYC, Intel Xeon).", "RPBE single point on a slab in our DFT code, with a search for lower electronic states, 2 runs (72 to 74 atoms): 38 to 100 s each on 16 vCPUs (AMD EPYC, Intel Xeon).", "searches for saddles and their ends with a learned potential, and not DFT (74 atoms): 10 s on one shared H100.", "rev-vdW-DF2 force constants of an adsorbate by finite differences in our DFT code (74 atoms): 170 s on 16 vCPUs (AMD EPYC)."]}